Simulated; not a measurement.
{"formula": "InP", "space_group": "F-43m", "property": "point defect", "of": {"defect": "interstitial Cr"}, "method": {"name": "r²SCAN+rVV10 supercell at one k-point, searched from several starting structures in PBEsol, corrected for its size, and set against HSE06's band edges, with the energies of the states that are stable or nearly so from a larger supercell of 128 atoms", "program": "VASP 6.6.1, with our DFT code for the band edges and the permittivity, and pydefect 0.10.1 for the correction", "known_error": "Twenty-nine levels of Ti to Cu, nearly all in tetrahedral semiconductors, were 0.2 eV from measured ones on average, but both in gaps of over 3.5 eV were 0.8 too high; formation energies were 0.5 eV off for Schottky and Frenkel pairs, nearly all in halides, and a like calculation of neutral oxygen vacancies was 0.8 eV off; those tests had no larger supercell."}, "notes": ["Charges from +4 to −2 were calculated, in a supercell of 54 atoms whose images lie 12.5 Å apart. There, at one mean-value k-point, away from Γ, VASP relaxed 39 defect structures with PBEsol, and then, with r²SCAN+rVV10, the best at each charge that the defect held. A relaxation stops, often at its first step in the second functional, once it is predicted to gain under 4 meV more in the first or 8 meV in the second, and that gain is counted. One that runs out of steps may have up to 50 meV left. The size correction (after Kumagai and Oba) uses a static permittivity of 12.5."], "caution": "Some of these results are doubtful; see the notes after them.", "values": {"host_band_gap_eV": 1.42, "stable_charges": [2, 1, 0], "further_charges_may_be_stable": true, "transition_levels": [{"charges": "+2/+1", "above_valence_band_eV": 0.23, "below_conduction_band_eV": 1.18}, {"charges": "+1/0", "above_valence_band_eV": null, "below_conduction_band_eV": null}], "formation_energy_with_fermi_level_at_valence_band_top_eV": {"+3": 0.84, "+2": 0.62, "+1": 0.86, "0": null}, "formation_energy_with_fermi_level_in_mid_gap_eV": 1.57, "growth_for_these_energies": {"favours_the_defect": "most", "chemical_potentials_from_elements_at_0_K_eV": {"Cr": -0.46}, "in_equilibrium_with": ["elemental In", "solid CrP from the Materials Project"]}, "unpaired_electrons": {"+2": 4, "+1": 5}, "capture_of_a_carrier": {"charge_before": 2, "captures": "electron", "zero_phonon_line_eV": 1.18, "relaxation_energy_eV": 0.16, "mean_phonon_energy_meV": 32, "huang_rhys_factor": 5.0, "classical_barrier_to_nonradiative_capture_eV": 1.62, "emission_peak_if_radiative_eV": 1.02, "emission_width_at_300_K_eV": 0.23}}, "structure": {"cell": {"a": 5.886}, "sites": [["In", "4a", 0, 0, 0], ["P", "4c", 0.25, 0.25, 0.25]], "relaxed_in": "r²SCAN+rVV10", "starting_structure": "a measured one from the Crystallography Open Database"}, "ground_state": {"method": "r²SCAN+rVV10", "program": "our DFT code", "energy_above_hull_meV_per_atom": 0, "magnetic_order": "none"}, "notes_on_the_results": {"notes": ["Aligned by the mean electrostatic potential, HSE06's valence-band top lies 0.23 eV below r²SCAN+rVV10's, and its conduction-band bottom 0.12 eV above r²SCAN+rVV10's, whose gap is 1.06 eV with the supercell's settings. Unless it is said below, a deep level stays put while those edges move, so its depth changes by that edge's shift.", "With r²SCAN+rVV10, VASP also relaxed the states that are stable or nearly so in a larger supercell, of 128 atoms whose images lie 16.6 Å apart, and corrected them likewise. That changed their energies by −0.05 eV at +3, +0.05 eV at +2 and 0.00 eV at +1. The results include those changes, while the structures, the relaxation that follows a capture and any other state's energy are the first cell's. Counting from the valence-band top, the first cell alone gave (+2/+1) at 0.29 eV; (+1/0) not settled.", "The level (+1/0) isn't given: a further electron may well be held like the one before it, but this method can't show how deeply. It isn't known whether the defect can turn negative.", "At a charge of +2, with four unpaired electrons and 94% of the atoms' spin on one Cr, it has 4 P at 2.47 to 2.53 Å. At a charge of +1, with five unpaired electrons and 93% of the atoms' spin on one Cr, it has 4 P at 2.53 Å and 6 In at 3.01 to 3.07 Å.", "From its element at 0 K, whatever else that would form, it costs 0.46 eV less.", "At a charge of +2 the defect can capture an electron from the conduction-band bottom, which frees 1.18 eV. The atoms then move, by 1.6 amu^½ Å in mass-weighted distance, and give 0.16 eV to phonons, so the emission peaks at 1.02 eV. Of that relaxation, 0.03 eV is the correction for the cell's size, mostly for the ions' polarisation beyond it. The motion and its forces are only those within the cell. By the forces that set off that motion, the phonons' mean energy is 32 meV, and so the Huang–Rhys factor is 5.0. That makes the band 0.17 eV wide at half its height in the cold, and 0.23 eV at 300 K. The two states' parabolas cross 1.6 eV up, which is the classical barrier to capture without light. Any error in HSE06's gap passes into these energies. Stiff modes rule the phonons' mean energy, so the Huang–Rhys factor is a lower bound. This isn't the light of a transition within Cr's own d or f shells, which wasn't calculated. In our tests in GaN, this method's emission peaks were 0.15 to 0.9 eV too low.", "Where Cr has a partly filled d or f shell, its levels are less sure, since r²SCAN misplaces such a shell. That near the valence-band top, and at so high a charge, (+2/+1) may not lie in the gap at all, given the error of the correction for the cell's size.", "These further numbers aren't settled. By r²SCAN+rVV10's own states, at +4, +3, +2, +1, 0, −1 and −2, (+1/0) lies 0.82 eV inside the conduction band. A carrier in a wide orbital is counted from its band edge there, and moves with it from r²SCAN to HSE06. The energy of so spread an electron depends on the cell. At its one k-point, the perfect crystal's lowest empty level lies 1.07 eV above the conduction-band bottom.", "These numbers aren't settled, and are only for information. With the Fermi level at the valence-band top, the formation energy came out at 2.26 eV or less at a charge of 0. A bound isn't a run's energy, but that of the next charge with a weakly bound carrier added.", "With the Fermi level at the valence-band top, the formation energy is 5.57 eV at a charge of −1 and 8.00 eV at −2. By these runs those charges are never stable, and in a larger cell the defect may not keep them.", "The size correction reaches 1.6 eV in the first supercell, so the energy at a charge of +3 is less sure. Only its likeliest places were calculated, so a lower one may have been missed. Only the nearest neighbours are listed, so longer bonds may be left out.", "The functionals r²SCAN+rVV10, HSE06 and DD-RSH-CAM agree that this defect can turn positive (a donor level), and that it is stable at a charge of +2, +1 and 0. A level counts here however deep it is, and needn't dope the crystal. Further charges may be stable in each. The one level that can be compared is (+2/+1): r²SCAN+rVV10, HSE06 and DD-RSH-CAM put it 16%, 13% and 26% of the way up their gaps, and differ by 13% of the gap. Levels that aren't settled in r²SCAN+rVV10, HSE06 or DD-RSH-CAM are left out of this comparison, and the functionals may differ more on those. These results aren't independent: each hybrid starts from r²SCAN+rVV10's structures and spins and tries no other charge, and r²SCAN+rVV10 takes HSE06's band edges.", "Across a series of dopants between the atoms in this crystal, r²SCAN+rVV10, HSE06 and DD-RSH-CAM agree on the trend of the levels that all three give as values. Among 13 dopants, 31 pairs of those levels have the same charges and lie at least 5% of the gap apart in some functional, and all three put 31 of these pairs in the same order. That leaves out any level that one of them doesn't settle, on which they may agree less. On whether a dopant can turn positive, negative, both or neither anywhere in the gap, they agree for 12 of the 13 whose stable charges all three give.", "The remaining notes are on the crystal's structure and ground state.", "At its size, the gap in r²SCAN+rVV10 is typically 20 to 40% too narrow, by our tests, and can be under half the real one."]}, "run_times": {"this_property": ["Our DFT code, r²SCAN single point, 2 runs (2 atoms): 2 s (6×6×6 k-mesh) and 3 s (9×9×9 k-mesh) on 4 vCPUs (Intel Xeon).", "Our DFT code, r²SCAN single point with band energies, 3 runs (2 atoms): from 4 s (7×7×7 k-mesh, bands at 4 k-points) to 7 s (6×6×6 k-mesh, bands at 45 k-points) on 4 vCPUs, summing to 17 s.", "Our DFT code, HSE06 single point with band energies (2 atoms, 7×7×7 k-mesh, bands at 2 k-points): 11 s on 16 vCPUs (AMD EPYC).", "Our DFT code, r²SCAN DFPT Γ-point phonons, permittivity and Born charges with their ground state (2 atoms, 432 k-points, 2,000-point k-mesh for the density and further k-points of its own for the field's response): 14 s on 4 vCPUs (AMD EPYC).", "pydefect, finite-size charge corrections, 45 runs: 2 to 3 s each on 4 vCPUs (AMD EPYC), summing to 1.7 min.", "Its runs, timed or not, include those on the perfect crystal, and any on an element, but not those behind its hull of competing phases."]}}